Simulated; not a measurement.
{"formula": "Ba2MnO3", "space_group": "C2/c", "property": "shifts of the vibrations at Γ with pressure", "method": {"name": "harmonic modes at Γ, from force constants by displacements in r²SCAN+U, in cells with 2% less and more volume, with the shape and atoms relaxed, in the same magnetic order", "program": "The DFT code, with our own scripts for the modes and their slopes", "known_error": "We haven't tested a magnet's slopes against measurement, but in 14 insulators without moments, half of 62 measured slopes, all under 10 cm⁻¹ per GPa, were met within 0.4."}, "notes": ["A Grüneisen parameter is −d ln ν/d ln V, and a slope is that times the frequency over the bulk modulus, both at zero pressure and 0 K.", "In our tests, two codes' Grüneisen parameters differed by up to 0.15 for lines above 170 cm⁻¹, and mostly by up to 0.4 for those from 90 to 150, and none under 90 was compared. For a line near 90 cm⁻¹ that pressure softens fast, they were −5.9 and −4.4.", "Polar modes are taken at their transverse frequencies.", "The magnetic order lowers the symmetry, and so splits some lines. Their means are given.", "The cell's angles change too, so the axes' changes needn't add up to the volume's.", "The remaining notes are on the crystal's structure and ground state.", "A measured crystal that otherwise matches it is reported with a distortion to a lower symmetry, which the calculated one lacks.", "In our tests on oxides of divalent Mn or Ni, the gap in r²SCAN with a U was mostly too narrow, by up to 1.8 eV.", "r²SCAN+U can choose the wrong magnetic order, or give one to a crystal that really has none."], "values": {"highest_mode_slope_cm-1_per_GPa": 6.9, "highest_mode_gruneisen_parameter": 0.83, "least_gruneisen_parameter_of_modes_from_50_cm-1": 0.28, "modes": [{"frequency_cm-1": 56, "symmetry": "Bg", "allowed_in": "Raman", "gruneisen_parameter": 1.2, "slope_cm-1_per_GPa": 0.9, "kinetic_energy_and_motion": "Ba 77%, Mn 15%"}, {"frequency_cm-1": 60, "symmetry": "Bu", "allowed_in": "infrared", "gruneisen_parameter": 1.7, "slope_cm-1_per_GPa": 1.4, "kinetic_energy_and_motion": "Ba 90%"}, {"frequency_cm-1": 64, "symmetry": "Au", "allowed_in": "infrared", "gruneisen_parameter": 1.9, "slope_cm-1_per_GPa": 1.7, "kinetic_energy_and_motion": "Ba 92%"}, {"frequency_cm-1": 69, "symmetry": "Ag", "allowed_in": "Raman", "gruneisen_parameter": 1.4, "slope_cm-1_per_GPa": 1.3, "kinetic_energy_and_motion": "Ba 80%"}, {"frequency_cm-1": 80, "symmetry": "Ag", "allowed_in": "Raman", "gruneisen_parameter": 1.5, "slope_cm-1_per_GPa": 1.7, "kinetic_energy_and_motion": "Ba 88%"}, {"frequency_cm-1": 85, "symmetry": "Bg", "allowed_in": "Raman", "gruneisen_parameter": 1.1, "slope_cm-1_per_GPa": 1.3, "kinetic_energy_and_motion": "Ba 89%"}, {"frequency_cm-1": 87, "symmetry": "Ag", "allowed_in": "Raman", "gruneisen_parameter": 2.8, "slope_cm-1_per_GPa": 3.5, "kinetic_energy_and_motion": "Ba 86%"}, {"frequency_cm-1": 89, "symmetry": "Bu", "allowed_in": "infrared", "gruneisen_parameter": 2.4, "slope_cm-1_per_GPa": 3.0, "kinetic_energy_and_motion": "Ba 88%"}, {"frequency_cm-1": 90, "symmetry": "Au", "allowed_in": "infrared", "gruneisen_parameter": 2.7, "slope_cm-1_per_GPa": 3.4, "kinetic_energy_and_motion": "Ba 97%"}, {"frequency_cm-1": 91, "symmetry": "Bg", "allowed_in": "Raman", "gruneisen_parameter": 1.9, "slope_cm-1_per_GPa": 2.4, "kinetic_energy_and_motion": "Ba 97%"}, {"frequency_cm-1": 101, "symmetry": "Bu", "allowed_in": "infrared", "gruneisen_parameter": 2.0, "slope_cm-1_per_GPa": 2.9, "kinetic_energy_and_motion": "Ba 92%"}, {"frequency_cm-1": 101, "symmetry": "Bg", "allowed_in": "Raman", "gruneisen_parameter": 1.2, "slope_cm-1_per_GPa": 1.8, "kinetic_energy_and_motion": "Ba 98%"}, {"frequency_cm-1": 104, "symmetry": "Au", "allowed_in": "infrared", "gruneisen_parameter": 1.7, "slope_cm-1_per_GPa": 2.5, "kinetic_energy_and_motion": "Ba 86%"}, {"frequency_cm-1": 105, "symmetry": "Ag", "allowed_in": "Raman", "gruneisen_parameter": 1.6, "slope_cm-1_per_GPa": 2.3, "kinetic_energy_and_motion": "Ba 94%"}, {"frequency_cm-1": 109, "symmetry": "Bg", "allowed_in": "Raman", "gruneisen_parameter": 1.6, "slope_cm-1_per_GPa": 2.5, "kinetic_energy_and_motion": "Ba 86%"}, {"frequency_cm-1": 115, "symmetry": "Bu", "allowed_in": "infrared", "gruneisen_parameter": 1.5, "slope_cm-1_per_GPa": 2.5, "kinetic_energy_and_motion": "Ba 74%, Mn 16%"}, {"frequency_cm-1": 116, "symmetry": "Au", "allowed_in": "infrared", "gruneisen_parameter": 1.6, "slope_cm-1_per_GPa": 2.7, "kinetic_energy_and_motion": "Ba 87%"}, {"frequency_cm-1": 119, "symmetry": "Au", "allowed_in": "infrared", "gruneisen_parameter": 1.8, "slope_cm-1_per_GPa": 2.9, "kinetic_energy_and_motion": "Ba 95%"}, {"frequency_cm-1": 120, "symmetry": "Ag", "allowed_in": "Raman", "gruneisen_parameter": 1.2, "slope_cm-1_per_GPa": 2.0, "kinetic_energy_and_motion": "Ba 82%"}, {"frequency_cm-1": 121, "symmetry": "Bg", "allowed_in": "Raman", "gruneisen_parameter": 1.1, "slope_cm-1_per_GPa": 1.9, "kinetic_energy_and_motion": "Ba 77%"}, {"frequency_cm-1": 126, "symmetry": "Bu", "allowed_in": "infrared", "gruneisen_parameter": 2.1, "slope_cm-1_per_GPa": 3.7, "kinetic_energy_and_motion": "Ba 52%, O 26%, Mn 22%"}, {"frequency_cm-1": 129, "symmetry": "Bg", "allowed_in": "Raman", "gruneisen_parameter": 2.0, "slope_cm-1_per_GPa": 3.6, "kinetic_energy_and_motion": "Mn 44%, Ba 30%, O 26%"}, {"frequency_cm-1": 131, "symmetry": "Ag", "allowed_in": "Raman", "gruneisen_parameter": 1.2, "slope_cm-1_per_GPa": 2.2, "kinetic_energy_and_motion": "Ba 85%"}, {"frequency_cm-1": 143, "symmetry": "Ag", "allowed_in": "Raman", "gruneisen_parameter": 2.0, "slope_cm-1_per_GPa": 3.9, "kinetic_energy_and_motion": "O 58%, Ba 29%"}, {"frequency_cm-1": 146, "symmetry": "Au", "allowed_in": "infrared", "gruneisen_parameter": 2.0, "slope_cm-1_per_GPa": 4.0, "kinetic_energy_and_motion": "O 49%, Mn 27%, Ba 24%"}, {"frequency_cm-1": 148, "symmetry": "Bu", "allowed_in": "infrared", "gruneisen_parameter": 2.5, "slope_cm-1_per_GPa": 5.1, "kinetic_energy_and_motion": "O 56%, Ba 24%, Mn 20%"}, {"frequency_cm-1": 156, "symmetry": "Bg", "allowed_in": "Raman", "gruneisen_parameter": 2.2, "slope_cm-1_per_GPa": 4.9, "kinetic_energy_and_motion": "O 68%, Mn 22%"}, {"frequency_cm-1": 157, "symmetry": "Au", "allowed_in": "infrared", "gruneisen_parameter": 0.9, "slope_cm-1_per_GPa": 1.9, "kinetic_energy_and_motion": "Mn 42%, O 42%, Ba 16%"}, {"frequency_cm-1": 159, "symmetry": "Ag", "allowed_in": "Raman", "gruneisen_parameter": 1.2, "slope_cm-1_per_GPa": 2.6, "kinetic_energy_and_motion": "Mn 45%, O 33%, Ba 22%"}, {"frequency_cm-1": 167, "symmetry": "Bg", "allowed_in": "Raman", "gruneisen_parameter": 1.2, "slope_cm-1_per_GPa": 2.7, "kinetic_energy_and_motion": "Mn 44%, O 33%, Ba 23%"}, {"frequency_cm-1": 168, "symmetry": "Bu", "allowed_in": "infrared", "gruneisen_parameter": 1.0, "slope_cm-1_per_GPa": 2.4, "kinetic_energy_and_motion": "Mn 50%, O 34%, Ba 15%"}, {"frequency_cm-1": 170, "symmetry": "Bu", "allowed_in": "infrared", "gruneisen_parameter": 1.5, "slope_cm-1_per_GPa": 3.5, "kinetic_energy_and_motion": "O 58%, Mn 28%"}, {"frequency_cm-1": 173, "symmetry": "Au", "allowed_in": "infrared", "gruneisen_parameter": 0.28, "slope_cm-1_per_GPa": 0.7, "kinetic_energy_and_motion": "O 61%, Mn 28%"}, {"frequency_cm-1": 175, "symmetry": "Ag", "allowed_in": "Raman", "gruneisen_parameter": 1.4, "slope_cm-1_per_GPa": 3.4, "kinetic_energy_and_motion": "O 59%, Mn 21%, Ba 20%"}, {"frequency_cm-1": 183, "symmetry": "Bg", "allowed_in": "Raman", "gruneisen_parameter": 1.4, "slope_cm-1_per_GPa": 3.6, "kinetic_energy_and_motion": "O 58%, Mn 39%"}, {"frequency_cm-1": 194, "symmetry": "Bg", "allowed_in": "Raman", "gruneisen_parameter": 0.65, "slope_cm-1_per_GPa": 1.8, "kinetic_energy_and_motion": "O 70%, Mn 26%"}, {"frequency_cm-1": 202, "symmetry": "Au", "allowed_in": "infrared", "gruneisen_parameter": 0.87, "slope_cm-1_per_GPa": 2.5, "kinetic_energy_and_motion": "O 82%"}, {"frequency_cm-1": 206, "symmetry": "Bu", "allowed_in": "infrared", "gruneisen_parameter": 1.17, "slope_cm-1_per_GPa": 3.4, "kinetic_energy_and_motion": "O 88%"}, {"frequency_cm-1": 206, "symmetry": "Ag", "allowed_in": "Raman", "gruneisen_parameter": 0.86, "slope_cm-1_per_GPa": 2.5, "kinetic_energy_and_motion": "O 72%, Mn 24%"}, {"frequency_cm-1": 215, "symmetry": "Bu", "allowed_in": "infrared", "gruneisen_parameter": 1.09, "slope_cm-1_per_GPa": 3.3, "kinetic_energy_and_motion": "O 75%, Mn 23%"}, {"frequency_cm-1": 228, "symmetry": "Bg", "allowed_in": "Raman", "gruneisen_parameter": 1.25, "slope_cm-1_per_GPa": 4.0, "kinetic_energy_and_motion": "O 85%"}, {"frequency_cm-1": 230, "symmetry": "Au", "allowed_in": "infrared", "gruneisen_parameter": 1.12, "slope_cm-1_per_GPa": 3.6, "kinetic_energy_and_motion": "O 84%"}, {"frequency_cm-1": 232, "symmetry": "Bu", "allowed_in": "infrared", "gruneisen_parameter": 1.41, "slope_cm-1_per_GPa": 4.6, "kinetic_energy_and_motion": "O 81%, Mn 19%"}, {"frequency_cm-1": 233, "symmetry": "Ag", "allowed_in": "Raman", "gruneisen_parameter": 0.9, "slope_cm-1_per_GPa": 2.9, "kinetic_energy_and_motion": "O 91%"}, {"frequency_cm-1": 241, "symmetry": "Bg", "allowed_in": "Raman", "gruneisen_parameter": 1.36, "slope_cm-1_per_GPa": 4.6, "kinetic_energy_and_motion": "O 95%"}, {"frequency_cm-1": 243, "symmetry": "Au", "allowed_in": "infrared", "gruneisen_parameter": 1.25, "slope_cm-1_per_GPa": 4.2, "kinetic_energy_and_motion": "Mn 52%, O 46%"}, {"frequency_cm-1": 243, "symmetry": "Ag", "allowed_in": "Raman", "gruneisen_parameter": 1.07, "slope_cm-1_per_GPa": 3.6, "kinetic_energy_and_motion": "Mn 52%, O 45%"}, {"frequency_cm-1": 259, "symmetry": "Bu", "allowed_in": "infrared", "gruneisen_parameter": 1.05, "slope_cm-1_per_GPa": 3.8, "kinetic_energy_and_motion": "O 86%"}, {"frequency_cm-1": 260, "symmetry": "Au", "allowed_in": "infrared", "gruneisen_parameter": 0.89, "slope_cm-1_per_GPa": 3.2, "kinetic_energy_and_motion": "O 59%, Mn 40%"}, {"frequency_cm-1": 268, "symmetry": "Ag", "allowed_in": "Raman", "gruneisen_parameter": 0.83, "slope_cm-1_per_GPa": 3.1, "kinetic_energy_and_motion": "O 69%, Mn 29%"}, {"frequency_cm-1": 285, "symmetry": "Bg", "allowed_in": "Raman", "gruneisen_parameter": 1.02, "slope_cm-1_per_GPa": 4.1, "kinetic_energy_and_motion": "O 91%"}, {"frequency_cm-1": 307, "symmetry": "Ag", "allowed_in": "Raman", "gruneisen_parameter": 0.83, "slope_cm-1_per_GPa": 3.5, "kinetic_energy_and_motion": "O 88%"}, {"frequency_cm-1": 309, "symmetry": "Au", "allowed_in": "infrared", "gruneisen_parameter": 1.0, "slope_cm-1_per_GPa": 4.3, "kinetic_energy_and_motion": "O 89%"}, {"frequency_cm-1": 314, "symmetry": "Bu", "allowed_in": "infrared", "gruneisen_parameter": 1.3, "slope_cm-1_per_GPa": 5.7, "kinetic_energy_and_motion": "O 87%"}, {"frequency_cm-1": 325, "symmetry": "Bg", "allowed_in": "Raman", "gruneisen_parameter": 0.93, "slope_cm-1_per_GPa": 4.2, "kinetic_energy_and_motion": "O 95%"}, {"frequency_cm-1": 385, "symmetry": "Bu", "allowed_in": "infrared", "gruneisen_parameter": 0.77, "slope_cm-1_per_GPa": 4.1, "kinetic_energy_and_motion": "O 87%; stretches Mn–O"}, {"frequency_cm-1": 386, "symmetry": "Ag", "allowed_in": "Raman", "gruneisen_parameter": 1.82, "slope_cm-1_per_GPa": 9.8, "kinetic_energy_and_motion": "O 80%, Mn 19%; stretches Mn–O"}, {"frequency_cm-1": 393, "symmetry": "Au", "allowed_in": "infrared", "gruneisen_parameter": 2.32, "slope_cm-1_per_GPa": 12.8, "kinetic_energy_and_motion": "O 68%, Mn 32%; stretches Mn–O"}, {"frequency_cm-1": 399, "symmetry": "Bg", "allowed_in": "Raman", "gruneisen_parameter": 1.05, "slope_cm-1_per_GPa": 5.8, "kinetic_energy_and_motion": "O 86%; stretches Mn–O"}, {"frequency_cm-1": 408, "symmetry": "Ag", "allowed_in": "Raman", "gruneisen_parameter": 1.56, "slope_cm-1_per_GPa": 8.9, "kinetic_energy_and_motion": "O 77%, Mn 23%; stretches Mn–O"}, {"frequency_cm-1": 420, "symmetry": "Bu", "allowed_in": "infrared", "gruneisen_parameter": 1.28, "slope_cm-1_per_GPa": 7.5, "kinetic_energy_and_motion": "O 90%; stretches Mn–O"}, {"frequency_cm-1": 437, "symmetry": "Au", "allowed_in": "infrared", "gruneisen_parameter": 1.3, "slope_cm-1_per_GPa": 7.9, "kinetic_energy_and_motion": "O 96%; stretches Mn–O"}, {"frequency_cm-1": 445, "symmetry": "Bg", "allowed_in": "Raman", "gruneisen_parameter": 0.75, "slope_cm-1_per_GPa": 4.7, "kinetic_energy_and_motion": "O 92%; stretches Mn–O"}, {"frequency_cm-1": 461, "symmetry": "Bg", "allowed_in": "Raman", "gruneisen_parameter": 1.23, "slope_cm-1_per_GPa": 7.9, "kinetic_energy_and_motion": "O 85%; stretches Mn–O"}, {"frequency_cm-1": 464, "symmetry": "Ag", "allowed_in": "Raman", "gruneisen_parameter": 1.03, "slope_cm-1_per_GPa": 6.7, "kinetic_energy_and_motion": "O 97%; stretches Mn–O"}, {"frequency_cm-1": 466, "symmetry": "Bu", "allowed_in": "infrared", "gruneisen_parameter": 1.03, "slope_cm-1_per_GPa": 6.7, "kinetic_energy_and_motion": "O 89%; stretches Mn–O"}, {"frequency_cm-1": 493, "symmetry": "Au", "allowed_in": "infrared", "gruneisen_parameter": 0.77, "slope_cm-1_per_GPa": 5.3, "kinetic_energy_and_motion": "O 91%; stretches Mn–O"}, {"frequency_cm-1": 584, "symmetry": "Bu", "allowed_in": "infrared", "gruneisen_parameter": 0.84, "slope_cm-1_per_GPa": 6.9, "kinetic_energy_and_motion": "O 94%; stretches Mn–O"}, {"frequency_cm-1": 591, "symmetry": "Bg", "allowed_in": "Raman", "gruneisen_parameter": 0.83, "slope_cm-1_per_GPa": 6.9, "kinetic_energy_and_motion": "O 93%; stretches Mn–O"}], "bulk_modulus_GPa": 72, "percent_change_of_axes_for_1_percent_of_volume": {"a": 0.62, "b": 0.19, "c": 0.18}}, "structure": {"cell": {"a": 5.825, "b": 11.6, "c": 12.696, "beta": 93.76}, "sites": [["Ba", "8f", 0.2292, 0.2056, 0.3498], ["Ba", "8f", 0.2353, 0.1052, 0.9262], ["Mn", "8f", 0.2156, 0.4967, 0.8323], ["O", "4e", 0, 0.005, 0.25], ["O", "4e", 0, 0.3929, 0.25], ["O", "8f", 0.1842, 0.3268, 0.8683], ["O", "8f", 0.2276, 0.0979, 0.5357]], "relaxed_in": "r²SCAN+U (U = 1.7 eV on Mn)", "starting_structure": "a measured one from the Crystallography Open Database"}, "ground_state": {"method": "r²SCAN+U", "program": "dft", "energy_above_hull_meV_per_atom": 0, "magnetic_order": "antiferromagnetic"}, "notes_on_the_results": {"notes": ["A separate calculation of its harmonic spectrum, by frozen waves, found no imaginary mode at its own wavevectors.", "The remaining notes are on the crystal's structure and ground state.", "The crystal's relaxation began in space group Cc with 24 atoms in the primitive cell, and ended within 0.03 Å of the higher symmetry of space group C2/c."]}, "run_times": {"this_property": ["r²SCAN+U relaxation in a fixed cell, 7 runs (24 atoms, 120 k-points, spin-polarised): from 90 s to 2.8 min (both of those: 3 steps) on 16 vCPUs (AMD EPYC), summing to 16 min.", "r²SCAN+U finite-difference Γ-point phonons with their ground state, 3 runs (24 atoms, 40 k-points, spin-polarised): 10 to 34 min each on 16 vCPUs, summing to 59 min.", "Together these used 20 vCPU-hours."]}}